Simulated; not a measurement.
{"formula": "PdPtP", "space_group": "Pnma", "property": "electric field gradients and quadrupole couplings", "method": {"name": "r²SCAN", "program": "dft", "known_error": "In our tests on 74 crystals, 83 quadrupole couplings of various elements lay typically 10% from the measured ones, and within 25% four times in five, though small ones can be far off."}, "notes": ["The gradients are for atoms at rest. Vzz is the tensor's principal value of largest size.", "Spin–orbit coupling is left out, which can move the gradients at and beside Pt. In our tests it moved some heavy elements' by next to nothing, and Bi's in Bi₂Se₃ by over half."], "caution": "Some of these results are doubtful; see the notes after them.", "values": {"sites": {"Pd": {"Vzz_1e21_V_per_m2": null}, "Pt": {"Vzz_1e21_V_per_m2": null}, "P": {"Vzz_1e21_V_per_m2": -3.21, "asymmetry": 0.21, "Vzz_axis": "at 15° to its shortest bond (to Pt)"}}}, "structure": {"cell": {"a": 7.843, "b": 3.336, "c": 6.917}, "sites": [["Pd", "4c", 0.0381, 0.25, 0.1615], ["Pt", "4c", 0.1463, 0.25, 0.5495], ["P", "4c", 0.2068, 0.25, 0.88]], "relaxed_in": "r²SCAN", "starting_structure": "a calculated one from the Alexandria database"}, "ground_state": {"method": "r²SCAN", "program": "dft", "energy_above_hull_meV_per_atom": 102, "magnetic_order": "none"}, "notes_on_the_results": {"notes": ["In 10²¹ V/m², Vzz comes out as +3.65 (asymmetry 0.78) at Pd and −12.3 (asymmetry 0.51) at Pt. That isn't given as a value, since it's what is left of large parts that cancel, on which our codes have disagreed.", "By Löwdin's projections, P's p orbital along the axis of Vzz holds 1.22 electrons, and the two across it 1.14 each on average. These counts move charge from anions to cations, so they compare only between sites with like neighbours, and to about 0.03 electron. In our tests an imbalance of under 0.2 electron followed the gradient poorly."]}, "run_times": {"this_property": ["r²SCAN single point with electric field gradients, 2 runs (12 atoms): 6 s (500 k-points) and 21 s (1,008 k-points) on 16 vCPUs.", "r²SCAN single point (12 atoms, 500 k-points): 11 s on 16 vCPUs (AMD EPYC).", "Together these used 10 vCPU-minutes."]}}